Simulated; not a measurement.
{"formula": "BiAl2BO6", "space_group": "C2/c", "property": "elastic stiffness", "method": {"name": "r²SCAN, from the stresses under small strains with the atoms relaxed, at 0 K", "program": "dft", "known_error": "In our tests of r²SCAN on semiconductors and insulators without moments, the bulk modulus was typically 6% from the measured one (167 crystals), and the shear modulus 4%, mostly too high (57)."}, "notes": ["The values leave out spin–orbit coupling.", "The remaining notes are on the crystal's structure and ground state.", "With spin–orbit coupling a gap in r²SCAN is usually too narrow, so it needn't be nearer the real one than the gap without."], "caution": "Some of these results are doubtful; see the notes after them.", "values": {"bulk_modulus_GPa": null, "shear_modulus_GPa": null, "young_modulus_GPa": null, "poisson_ratio": null, "elastically_stable": null, "elastic_constants_GPa": null, "density_g_per_cm3": 5.33}, "structure": {"cell": {"a": 10.354, "b": 8.589, "c": 5.941, "beta": 119.38}, "sites": [["Bi", "4e", 0, 0.1912, 0.25], ["Al", "8f", 0.2045, 0.432, 0.147], ["B", "4e", 0, 0.8141, 0.25], ["O", "8f", 0.0886, 0.2771, 0.9822], ["O", "8f", 0.1019, 0.0899, 0.7], ["O", "8f", 0.1706, 0.4212, 0.4162]], "relaxed_in": "r²SCAN", "starting_structure": "a calculated one from the Alexandria database"}, "ground_state": {"method": "r²SCAN", "program": "dft", "energy_above_hull_meV_per_atom": 96, "magnetic_order": "none"}, "notes_on_the_results": {"notes": ["A strain of about 1% moves atoms by up to 0.33 Å, and that cell ends about 4 meV per atom below the relaxed crystal. So the crystal is unstable, or only a small barrier keeps it from a lower structure, and there are no reliable elastic constants. Atoms of the site O2, counting that element's sites in the structure's order, move furthest, one of them roughly along [01−1], under the strain ε₅ = −1.5%, ε₆ = +1.5% (x along a and y in the plane of a and b).", "A linear fit to the stresses all the same gives, in GPa, C₁₁ = 194, C₁₂ = 70.1, C₁₃ = 73.1, C₂₂ = 170, C₂₃ = 111, C₃₃ = 285, C₄₄ = 33.8, C₅₅ = 75.4, C₆₆ = −37.4, C₁₅ = 5.3, C₂₅ = 9.4, C₃₅ = −13.4, C₄₆ = 73.9 (atoms relaxed under strains of about 1%, x along a and y in the plane of a and b). By those the crystal would be mechanically unstable, but such a fit can't show that it is. These numbers may be far off, and don't count as results.", "That fit includes the lower structure's stress, so its numbers aren't this crystal's.", "The remaining notes are on the crystal's structure and ground state.", "Without spin–orbit coupling, a wide gap in r²SCAN of an oxide of Bi is typically within about 10% of the measured edge of absorption."]}, "run_times": {"this_property": ["r²SCAN relaxation in a fixed cell for the elastic constants, 8 runs (20 atoms, 80 k-points): from 12 s (5 steps) to 24 s (9 steps) on 16 vCPUs (AMD EPYC), summing to 2.3 min."]}}